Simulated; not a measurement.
{"step": "CH2C(O)O* + O* → CHC(O)O* + OH*", "face": "Mo(110)", "about": "Part of a network of reactions for the thermal atomic layer deposition of Mo on itself. The slab was cut from the crystal at rev-vdW-DF2's lattice (a = 3.149 Å), and is 6.7 Å thick, with its lowest 50% of atoms held. In rev-vdW-DF2's tests of this slab with Cl, CO and an adatom, a finer k-mesh than the energies' moved an energy of adsorption by up to 0.03 eV (1.5%), a wider cell (where the site was the same) by 0.02 eV (0.8%), and more held layers by 0.02 eV (0.9%), where the percentages are of those energies' mean size. ", "method": "Plane-wave PAW DFT in our DFT code. rev-vdW-DF2 made the structures and vibrations, from starts that learned potentials proposed, and r²SCAN+rVV10, optB88-vdW and RPBE are single points on those structures. optB88-vdW is close kin to rev-vdW-DF2, so their agreement shows little, and RPBE has no dispersion, so it binds large fragments too weakly. A star marks what is adsorbed. Each fragment is alone in its cell on a clean face, where a film that grows is crowded and rough. Energies are electronic, with no zero-point energy unless they say so. The slab is Mo64, with its lowest 32 atoms held, in a cell of 1.12 nm² by 22.5 Å, with a dipole correction. Its k-mesh is 2×2 shifted for structures and 3×3 for energies, which are extrapolated from a Gaussian smearing of 0.2 eV. Each energy had a search for lower electronic states. rev-vdW-DF2's also tested for a magnet, and the other methods have spin only where it found one. Wavenumbers are with the slab held still, so by the reduced mass the stretch of a bond to one of its atoms is too low, by up to about half where that atom is much the lighter. Reactants and products are each at their lowest found, and apart, from runs that aren't among those timed here. Atoms count as bonded within 1.22 times the sum of their covalent radii plus 0.1 Å, and hollows of different stacking aren't told apart.", "search": "The learned potential PET-MAD began 18 scans and 40 guesses with the bonds half made, and refined the lowest, which it also tried at 24 other places. Another learned potential climbed from 32 copies of the lowest tops. DFT tried 4 of the lowest paths, and a lower one may exist. Moves between sites and conformers are taken to be faster than the step. One calculator jumped between all these structures, which is the likely cause of any warning on its trajectory's energy.", "known_errors": ["Against 15 barriers of small molecules on Ru, Rh, Ir and NiAl, derived from measurements (three are those of functionals that match molecular beams, one of them RPBE), the mean absolute error was 0.41 eV (46% of the mean size) in rev-vdW-DF2, 0.50 (55%) in r²SCAN+rVV10, 0.35 (39%) in optB88-vdW and 0.16 (18%) in RPBE. On average rev-vdW-DF2 put the 7 from the gas 0.56 eV (77%) too low, the 5 splittings on the surface 0.29 eV (31%) too low and the 3 recombinations 0.28 eV (22%) too high. In rev-vdW-DF2, 29 differences between them of over 0.2 eV (0.87 on average) were 58% off, and 86% had the right sign. So rev-vdW-DF2 missed our pass mark (0.2 eV and 25%, with differences under 50% off and 85% right in sign). RPBE met it. Trends between faces are barely tested. No measured case had a halogen, a precursor or a large ligand, or was on Mo or a silicide.", "A random 162 steps were searched again on PET-MAD alone, about three times as hard and from another seed. In rev-vdW-DF2 its top was over 0.1 eV lower (about 14% of a typical barrier) in 24, and that much higher in 11. Only 10 of the lower ones were converged saddles that lead to the products, and those were at most 0.5 eV lower.", "As a test of the program alone, VASP made r²SCAN+rVV10 single points on the same structures for 1099 steps of smaller fragments without spin. Its barriers differed from our DFT code's by a mean 0.004 eV (0.6% of their mean size), and by at most 0.03."], "outcome": "The top is a saddle that was converged on DFT's forces, with a negative curvature along its mode. DFT relaxations from its two sides gave the structures before and after it. Those could stop at 0.05 eV/Å, so either may be a shelf and no true minimum.", "top_above_the_reactants_eV": {"rev-vdW-DF2": 1.61, "r²SCAN+rVV10": 1.69, "optB88-vdW": 1.72, "RPBE": 1.65, "range": "0.11 eV, 7% of their mean size (0.11 eV without RPBE)"}, "reaction_energy_eV": {"rev-vdW-DF2": 1.13, "r²SCAN+rVV10": 1.2, "optB88-vdW": 1.2, "RPBE": 0.98, "range": "0.22 eV, 20% of their mean size (0.07 eV without RPBE)", "signs": "agree"}, "rates": {"about": "By transition-state theory, at kT/h over the highest in free energy of the top and the two sides, with no tunnelling, diffusion or count of equivalent paths. Where two fragments meet, a constant is per site, and is to be multiplied by both coverages. The adsorbate's atoms vibrate harmonically on a rigid slab, with imaginary modes and those under 50 cm⁻¹ raised to that, which understates the entropy of what is loosely bound.", "°C": [200, 300, 400], "forward": {"rev-vdW-DF2_zero_point_change_to_the_top_eV": -0.15, "rev-vdW-DF2_prefactor_over_the_top_at_300_°C_per_s": "4.3e+12", "log10_rate_constant_per_s": {"rev-vdW-DF2": [-2.9, -0.1, 1.8], "r²SCAN+rVV10": [-3.8, -0.9, 1.1], "optB88-vdW": [-4.1, -1.1, 1.0], "RPBE": [-3.3, -0.5, 1.5], "range": [1.2, 1.0, 0.8], "range_without_RPBE": [1.2, 1.0, 0.8]}}, "backward": {"rev-vdW-DF2_zero_point_change_to_the_top_eV": -0.1, "rev-vdW-DF2_prefactor_over_the_top_at_300_°C_per_s": "1.1e+12", "log10_rate_constant_per_s": {"rev-vdW-DF2": [8.1, 8.8, 9.2], "r²SCAN+rVV10": [7.9, 8.6, 9.1], "optB88-vdW": [7.6, 8.4, 8.9], "RPBE": [6.0, 7.0, 7.8], "range": [2.1, 1.8, 1.4], "range_without_RPBE": [0.5, 0.4, 0.3]}}}, "in_rev-vdW-DF2": {"apart": {"CH2C(O)O*": "C to 1 Mo; C to 2 Mo; O to 2 Mo (×2)", "O*": "O to 3 Mo", "CHC(O)O*": "C to 3 Mo; C to 1 Mo; O to 2 Mo", "OH*": "O to 3 Mo"}, "along_the_path": {"before": {"eV_against_the_top_on_the_structures_mesh": -1.52, "parting_C1–H3_Å": 1.1, "forming_H3–O7_Å": 2.49, "bonded": "C to 2 Mo (×2); O to 2 Mo; O to 1 Mo; O to 3 Mo"}, "top": {"eV_against_the_top_on_the_structures_mesh": 0.0, "parting_C1–H3_Å": 1.65, "forming_H3–O7_Å": 1.18, "bonded": "C to 2 Mo (×2); H to 1 Mo; O to 2 Mo; O to 1 Mo; O to 3 Mo"}, "after": {"eV_against_the_top_on_the_structures_mesh": -0.44, "parting_C1–H3_Å": 3.12, "forming_H3–O7_Å": 0.97, "bonded": "C to 2 Mo (×2); O to 2 Mo; O to 1 Mo; O to 3 Mo"}}, "at_the_top": {"bonds_to_the_slab_Å": {"C1–Mo(s)": [2.21, 2.36], "H3–Mo(s)": [2.05], "C4–Mo(s)": [2.43, 2.56], "O5–Mo(s)": [2.22, 2.22], "O6–Mo(s)": [2.06], "O7–Mo(s)": [2.13, 2.13, 2.21]}, "own_bonds_Å": {"C1–H2": 1.09, "C1–C4": 1.45, "C4–O5": 1.36, "C4–O6": 1.3, "H3–O7": 1.18}, "bader_charge_e": -2.22, "bader_charges_e": {"C1": -0.55, "H2": 0.06, "H3": 0.46, "C4": 1.15, "O5": -1.09, "O6": -1.12, "O7": -1.13}, "work_function_eV": {"clean": 4.84, "with_it": 4.83}, "d_band_centre_of_the_bonded_atoms_when_clean_eV": -0.21, "largest_move_of_a_slab_atom_Å": 0.17, "wavenumbers_cm-1": "1277i 156 169 256 297 318 346 381 405 459 578 587 603 651 853 1019 1113 1147 1316 1471 3031", "structure_Å": "C1 0.00 0.00 1.95; H2 -0.28 -0.79 2.65; H3 1.57 0.50 1.94; C4 -0.71 1.26 1.99; O5 -2.06 1.25 1.83; O6 -0.10 2.41 2.05; O7 2.56 0.84 1.40; Mo(s) -1.53 -0.10 0.15; Mo(s) 1.13 -0.19 0.06; Mo(s) 0.17 2.63 0.02; Mo(s) -2.64 2.50 0.09; Mo(s) 3.88 -0.14 0.06; Mo(s) 2.89 2.47 0.07"}}, "run_times": ["a search for a fragment's poses with the learned potential PET-MAD (70 atoms): 222 s on 16 vCPUs (AMD EPYC).", "a search for a step's saddles with the learned potential PET-MAD (71 atoms): 374 s on 16 vCPUs (Intel Xeon).", "rev-vdW-DF2 search for a saddle and its ends in our DFT code, with the learned potential PET-MAD choosing the steps, 2 runs (71 atoms): 334 to 842 s each on 16 vCPUs (AMD EPYC).", "rev-vdW-DF2 relaxation of a slab in our DFT code (64 atoms): 29 s on 16 vCPUs (AMD EPYC).", "rev-vdW-DF2 single point on a slab in our DFT code, with a search for lower electronic states, 3 runs (64 to 71 atoms): 19 to 906 s each on 16 vCPUs (AMD EPYC, Intel Xeon).", "r²SCAN+rVV10 single point on a slab in our DFT code, with a search for lower electronic states, 2 runs (64 to 71 atoms): 123 to 135 s each on 16 vCPUs (AMD EPYC).", "optB88-vdW single point on a slab in our DFT code, with a search for lower electronic states, 2 runs (64 to 71 atoms): 37 to 49 s each on 16 vCPUs (AMD EPYC).", "RPBE single point on a slab in our DFT code, with a search for lower electronic states, 2 runs (64 to 71 atoms): 32 to 95 s each on 16 vCPUs (AMD EPYC, Intel Xeon).", "searches for saddles and their ends with a learned potential, and not DFT (71 atoms): 5 s on one shared H100.", "rev-vdW-DF2 force constants of an adsorbate by finite differences in our DFT code, 2 runs (71 atoms): 260 to 522 s each on 16 vCPUs (AMD EPYC, Intel Xeon)."]}